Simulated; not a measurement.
{"formula": "CuScOS", "space_group": "R-3m", "property": "relaxed structure and formation energy", "method": {"name": "r²SCAN", "program": "dft", "known_error": "On compounds other than oxides and halides in our tests, it missed measured formation enthalpies by 0.06 eV per atom and volumes by 1.6% on average. Its competing phases and elements may have used any of our builds. Put on one zero, their energies agreed within 0.13 meV per atom in nine of ten, but about one magnetic run in fifty ended in another state."}, "notes": ["A learned potential took the relaxation's first steps, and DFT finished it. No distortion of lower symmetry was looked for, except any that an order of spins or orbitals brings, so the crystal may be unstable against one.", "The hull is built from a list of measured and predicted phases of these elements, in the same method. Most of those were relaxed by a learned potential and then loosely by DFT, which in a few left the potential's cell as it was.", "In our tests the cohesive energies of 22 transition metals missed by 0.4 eV per atom on average, and a compound carries its elements' errors in proportion.", "Our list of phases has no other structure of this formula, so none was compared.", "r²SCAN puts Cu's and Ag's filled d levels too high, so such a compound's gap is typically 0.6 to 1.1 eV too narrow, and can close."], "values": {"formation_energy_eV_per_atom": -2.119, "energy_above_hull_meV_per_atom": 50, "cohesive_energy_eV_per_atom": 5.55, "band_gap_eV": 1.38, "gap_is_direct": false, "least_direct_gap_eV": 1.93, "density_g_per_cm3": 4.78, "volume_Å3_per_atom": 13.6, "magnetic_order": "none", "dimensions_of_bonding": 3, "is_polar": false, "nearest_neighbours_Å": {"Sc–O": 2.09, "Cu–S": 2.31}, "neighbours": {"Cu": "4 S (3 at 2.31 and 1 at 2.42 Å) and 3 Cu at 2.55 Å [CuS₄ tetrahedron, angles 103 to 115°]", "Sc": "4 O (1 at 2.09 and 3 at 2.15 Å) and 3 S at 2.75 Å", "O": "4 Sc (1 at 2.09 and 3 at 2.15 Å)", "S": "4 Cu (3 at 2.31 and 1 at 2.42 Å) and 3 Sc at 2.75 Å"}, "shortest_distances_of_other_pairs_Å": {"Sc–Sc": 3.33, "Cu–Sc": 3.46}, "lowest_mixture_of_other_formulas": [{"formula": "Sc2O2S", "space_group": "P6_3/mmc", "share_of_atoms": 0.625, "formation_energy_eV_per_atom": -3.338, "structure_is_from": "the Materials Project"}, {"formula": "Cu3S2", "space_group": "P-42_1m", "share_of_atoms": 0.312, "formation_energy_eV_per_atom": -0.267, "structure_is_by_analogy": true}, {"formula": "Cu", "share_of_atoms": 0.062}], "energy_above_that_mixture_meV_per_atom": 50}, "structure": {"cell": {"a": 3.626, "c": 28.661}, "sites": [["Cu", "6c", 0, 0, 0.1919], ["Sc", "6c", 0, 0, 0.3786], ["O", "6c", 0, 0, 0.3056], ["S", "6c", 0, 0, 0.1074]], "relaxed_in": "r²SCAN", "before_relaxation": {"source": "a calculated one from the Alexandria database", "space_group": "R-3m", "cell": {"a": 3.65, "c": 28.797}, "sites": [["Cu", "6c", 0, 0, 0.1924], ["Sc", "6c", 0, 0, 0.3787], ["O", "6c", 0, 0, 0.3054], ["S", "6c", 0, 0, 0.1073]]}}, "notes_on_the_results": {"notes": ["Through its 4 S, Cu shares edges with 3 Cu and 3 Sc, and corners with 6 Cu (Cu–S–Cu 103°) and 6 Sc. Through its 4 O and 3 S, Sc shares edges with 3 Cu and 9 Sc, and corners with 6 Cu.", "The formation energy is relative to fcc Cu, hcp Sc (ferromagnetic in r²SCAN, unlike the real metal; the moments lower that metal by about 40 meV per Sc atom), O₂ molecules and orthorhombic S₈.", "No moments survive from a start with parallel spins.", "The band gap is indirect, from the zone-boundary point k = (0, 0, 1.5) to a point near k = (0.33, 0.31, 0.15). The least direct gap lies at Γ. Here k is in the reciprocal axes of the conventional cell."]}, "run_times": {"relaxation_and_ground_state": ["The learned potential PET-MAD, first guess at the structure, which DFT may not use (8 atoms): 20 s on 4 vCPUs (AMD EPYC).", "r²SCAN single point, 2 runs (8 atoms): 10 s (100 k-points, spin-polarised) and 10 s (432 k-points) on 4 vCPUs (AMD EPYC).", "r²SCAN relaxation (8 atoms, 100 k-points, 5 steps): 9 s on 4 vCPUs (AMD EPYC).", "r²SCAN single point with band energies, 4 runs (8 atoms, 100 k-points): from 5 s (bands at 19 k-points) to 10 s (bands at 82 k-points) on 4 vCPUs (AMD EPYC), summing to 29 s.", "Together these used 5.2 vCPU-minutes."]}}